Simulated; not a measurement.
{"formula": "Ca2NiTiO6", "space_group": "R-3", "property": "electronic permittivity and Born charges", "method": {"name": "HSE06 perturbation theory, with the ions held, on the structure from r²SCAN+U (U = 2.4 eV on Ni and 1.4 eV on Ti)", "program": "dft", "known_error": "In our tests of HSE06 on 19 crystals without moments, the electronic permittivity was typically 2% from the measured one, and at worst 35% too low."}, "notes": ["The indices and the reflectance, at normal incidence, hold well below the gap and above the vibrations, and the polarisability is by Clausius and Mossotti's relation. A single permittivity is a mean over directions, and the single index and the reflectance follow from the mean electronic permittivity. The principal indices are listed lowest first, and the birefringence is their spread.", "Tensors have x along a and y in the plane of a and b, and a Born tensor is that of the atom at its site's listed position, with a row for each direction of the field.", "The structure's stability wasn't tested in HSE06.", "The remaining notes are on the crystal's structure and ground state.", "In a compound of low-spin Fe, Co or Ni without moments, the gap in r²SCAN+U can be too wide as well as too narrow."], "caution": "Some of these results are doubtful; see the notes after them.", "values": {"electronic_permittivity": 7.26, "refractive_index": 2.69, "principal_refractive_indices": [2.682, 2.7, 2.7], "birefringence": 0.018, "reflectance_below_the_gap": 0.21, "electronic_polarisability_Å3_per_formula_unit": 17.0, "electronic_permittivity_tensor": [[7.29, 0, 0], [0, 7.29, 0], [0, 0, 7.19]], "born_charges_e": [{"site": "Ca", "mean": 2.44, "tensor": [[2.48, 0.06, 0], [-0.06, 2.48, 0], [0, 0, 2.36]]}, {"site": "Ni", "mean": 4.14, "tensor": [[4.22, 0.54, 0], [-0.54, 4.22, 0], [0, 0, 3.96]]}, {"site": "Ti", "mean": 8.44, "tensor": [[8.63, -1.69, 0], [1.69, 8.63, 0], [0, 0, 8.07]]}, {"site": "O", "mean": -2.91, "tensor": [[-3.67, -0.95, 1.6], [-1.3, -2.27, 0.91], [1.81, 0.83, -2.79]]}]}, "structure": {"cell": {"a": 5.331, "c": 12.808}, "sites": [["Ca", "6c", 0, 0, 0.2479], ["Ni", "3a", 0, 0, 0], ["Ti", "3b", 0, 0, 0.5], ["O", "18f", 0.008, 0.442, 0.7489]], "relaxed_in": "r²SCAN+U (U = 2.4 eV on Ni and 1.4 eV on Ti)", "starting_structure": "a calculated one from the Alexandria database"}, "ground_state": {"method": "r²SCAN+U", "program": "dft", "energy_above_hull_meV_per_atom": 52, "magnetic_order": "none"}, "notes_on_the_results": {"notes": ["Where the gap without exact exchange is narrow or closed, as it is here, HSE06's electronic permittivity can be far off."]}, "run_times": {"this_property": ["HSE06 single point (10 atoms, 4×4×4 k-mesh): 5 s on 16 vCPUs (AMD EPYC).", "HSE06 DFPT permittivity and Born charges with their ground state (10 atoms, 4×4×4 k-mesh, further k-points of its own for the field's response): 61 s on 16 vCPUs (Intel Xeon).", "Together these used 18 vCPU-minutes."]}}